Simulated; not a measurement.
{"formula": "AgAuBr2F3", "space_group": "P-1", "property": "effective masses", "method": {"name": "r²SCAN without spin–orbit coupling or phonons, as the bare bands' conductivity masses, averaged over each edge's carriers at 300 K", "program": "The DFT code and BoltzTraP2 26.3.1", "known_error": "We have no test on magnets, whose masses depend strongly on the functional."}, "notes": ["A carrier's mass is the harmonic mean over directions.", "The distance to the next band is the least at one k-point, among the states within 0.1 eV of the edge.", "Spin–orbit coupling on its heavy atoms can change the masses markedly.", "The moments are held in their order, which a real crystal may have lost at 300 K. Another order, even of nearly the same energy, can halve or double a heavy mass.", "The remaining notes are on the crystal's structure and ground state.", "r²SCAN can choose the wrong magnetic order, or give one to a crystal that really has none."], "caution": "Some of these results are doubtful; see the notes after them.", "values": {"electron_mass_mₑ": 0.63, "electron_masses_by_direction_mₑ": {"at 12° from a": 0.23, "at 5° from [1−1−1]": 2.7, "at 2° from [01−1]": 14}, "electron_density_of_states_mass_mₑ": 2.9, "effective_density_of_conduction_states_at_300_K_per_cm3": 1.2e+20, "distance_to_the_next_conduction_band_of_its_spin_eV": 1.02, "hole_mass_mₑ": 0.86, "hole_masses_by_direction_mₑ": {"at 3° from a": 0.32, "at 13° from [011]": 2.9, "at 14° from [01−1]": 21}, "hole_density_of_states_mass_mₑ": 3.9, "effective_density_of_valence_states_at_300_K_per_cm3": 1.9e+20, "distance_to_the_next_valence_band_of_its_spin_eV": 0.22}, "structure": {"cell": {"a": 4.19, "b": 6.341, "c": 5.897, "alpha": 87.77, "beta": 75.61, "gamma": 84.41}, "sites": [["Ag", "1a", 0, 0, 0], ["Au", "1g", 0, 0.5, 0.5], ["Br", "2i", 0.2693, 0.7862, 0.6204], ["F", "1d", 0.5, 0, 0], ["F", "2i", -0.0246, 0.6617, 0.2172]], "relaxed_in": "r²SCAN", "starting_structure": "a calculated one, made by putting other elements into a structure from the Materials Project or the Crystallography Open Database and relaxing it with the learned potential PET-OMat"}, "ground_state": {"method": "r²SCAN", "program": "dft", "energy_above_hull_meV_per_atom": 50, "magnetic_order": "antiferromagnetic"}, "notes_on_the_results": {"notes": ["The gap of these bands, 0.28 eV, is well under HSE06's, 1.49, so a light band's mass is probably too light.", "The magnetic cell is twice as large as the crystal's primitive cell. That folds the bands, so the next band can be the same one, brought from another wavevector.", "The remaining notes are on the crystal's structure and ground state.", "In r²SCAN, a gap as narrow as this crystal's is often half the real one, or less."]}, "run_times": {"this_property": ["r²SCAN single point with band energies, 6 runs (14 atoms, 336 k-points, spin-polarised): from 39 s (bands at 1 k-point) to 2.2 min (bands at 320 k-points) on 16 vCPUs (Intel Xeon), summing to 7.5 min.", "BoltzTraP2, band interpolation and Boltzmann transport (14 atoms, 8 bands, 619 irreducible k-points): 9 s on 4 vCPUs (Intel Xeon).", "Together these used 2.0 vCPU-hours."]}}